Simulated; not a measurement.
{"material": "amorphous Be₀.₅Zr₀.₅O₁.₀₉N₀.₂₇ on monolayer WS₂", "family": "amorphous insulators on monolayer channels", "design": {"channel": "WS2", "host": "Zr", "guest": "Be", "share": 0.5, "nitrogen": 0.2}, "what": "one periodic stack of amorphous Be₀.₅Zr₀.₅O₁.₀₉N₀.₂₇ and monolayer WS₂, with two interfaces", "formula": "Be28W12Zr28H8N16O64S24", "method": "A stack is periodic, with one perfect trigonal prismatic sheet of 12 formula units between the two faces of a film of the insulator. The film was melted and quenched alone by the learned potential PET-MAD, with every mass set to 25 u, and four hydrogens on each face, which extra anions balance (two H₂O in an oxide). Restraints kept it within 21 Å, the anions apart, and each hydrogen on an anion near its face. That potential, with D3's dispersion, laid the sheet on the film and set the stack's height. Then r²SCAN+rVV10 relaxed its atoms for up to about eight steps at Γ, and r²SCAN at one other k-point lined up the sheet and the film's middle by the potentials at their atoms. The insulator's edges are medians over 6 cells of the glass alone, which PET-MAD quenched and r²SCAN relaxed. They are from PBE0 with 1/ε∞ of exact exchange, in one snapshot of PET-MAD's zero-point and 300 K vibrations. The sheet is cut from the 2H crystal, as r²SCAN+rVV10 relaxes that. Its edges are the free sheet's in HSE06, each moved as spin–orbit coupling moves r²SCAN's. The code is our DFT code, but for the crystal, the spin–orbit shifts and the glass's ε∞, which are VASP's.", "check_against_measurements": {"summary": "This method failed its check, against 20 barriers for holes by photoemission on MoS₂ and WS₂ of one or more layers. A change of insulator was 1.31 eV off (root mean square), where 0.5 was allowed and predicting no change gives 1.28. The values were 1.0 eV off, and the worst, one each of TiO₂ and ZnO, 2.5 eV. Three changes of channel on silica were 0.95 eV off, against 0.57. Six conduction edges by internal photoemission were from 0.4 eV too low to 1.4 eV too high. These figures are from before hydrogen was tethered to the anions in the melt. The channel's gap, which the barrier for electrons subtracts, is unchecked, as are the density, the permittivity and the bonds.", "properties": {}}, "caveats": ["The barriers rest on the dipoles of the film's faces, which the potential and the assumed amount of hydrogen set, and the standard errors leave that out. The potential feels no long-range field, and nothing keeps a film unpolarised. So a stack's barriers are for the film's middle, between faces whose own can differ by 2 eV. An insulator that is grown on a sheet may meet it quite differently, and its screening of the sheet's gap isn't included.", "A stack has a gap if r²SCAN gives it over 0.3 eV at its one k-point. The others are averaged in, and the mean is unsound if they are the majority.", "By our own rule, a cell is partly crystallised if its cations' strongest Bragg peak is over half a perfect crystal's. Glassy ones have 0.15 to 0.4 of it, and some lie between.", "The hybrid's gaps of these glasses can miss those of real films by about 2 eV either way. Silica's is 9.9 eV against a measured 8.9 (Afanas'ev and Stesmans, 2000).", "The quick quench leaves defects in some films, such as molecules of water, or silicon with under four anions."], "against_photoemission": "This very pair wasn't compared. In the check's ZrO₂ on monolayer WS₂, the barrier for holes is 0.57 eV below one group's measured value. Nitrogen moves the valence edge, and this design may miss by another amount.", "this_stack": {"electron_barrier_ev": 1.624, "hole_barrier_ev": 0.903, "r2scan_gap_at_one_k_point_ev": 1.685}, "mean_of_all_stacks": {"electron_barrier_ev": 1.713, "hole_barrier_ev": 0.813, "percent_with_a_gap": 100.0}, "partly_crystallised": false, "strongest_bragg_peak_of_the_cations": 0.211, "closest_pair_across_without_hydrogen": {"atoms": "S–O", "angstrom": 2.91}, "hydrogens_on_no_anion": 0, "oxygens_with_two_or_more_hydrogens": 0, "quench_ps": 15.3, "structure_from_learned_potential": {"lattice_angstrom": [[10.97, 0.0, 0.0], [-5.485, 9.5, 0.0], [0.0, 0.0, 23.679]], "sites_fractional": [["W", 0.1607, 0.6711, 0.0742], ["S", 0.8267, 0.338, 0.0079], ["S", 0.8259, 0.3364, 0.1406], ["W", 0.3269, 0.0044, 0.0729], ["S", 0.9931, 0.6686, 0.0091], ["S", 0.9944, 0.6722, 0.1402], ["W", 0.16, 0.171, 0.0731], ["S", 0.8272, 0.8361, 0.0065], ["S", 0.8281, 0.8389, 0.138], ["W", 0.3264, 0.5034, 0.0737], ["S", 0.9941, 0.172, 0.0069], ["S", 0.9925, 0.1693, 0.139], ["W", 0.4932, 0.8374, 0.0726], ["S", 0.1598, 0.5043, 0.0079], ["S", 0.1599, 0.5036, 0.1401], ["W", 0.4929, 0.3385, 0.0734], ["S", 0.1605, 0.0039, 0.0069], ["S", 0.1601, 0.0041, 0.1386], ["W", 0.6605, 0.671, 0.0728], ["S", 0.3267, 0.3378, 0.0073], ["S", 0.3261, 0.3367, 0.1398], ["W", 0.8276, 0.004, 0.072], ["S", 0.4929, 0.6699, 0.0072], ["S", 0.4935, 0.6715, 0.1387], ["W", 0.6605, 0.1715, 0.0733], ["S", 0.3259, 0.8371, 0.0072], ["S", 0.3288, 0.8399, 0.1394], ["W", 0.8268, 0.5035, 0.0746], ["S", 0.4935, 0.1721, 0.0079], ["S", 0.4929, 0.1723, 0.1381], ["W", 0.9938, 0.837, 0.0732], ["S", 0.6612, 0.504, 0.0077], ["S", 0.6596, 0.5049, 0.1396], ["W", 0.9929, 0.3371, 0.0739], ["S", 0.6595, 0.0049, 0.0066], ["S", 0.6615, 0.0032, 0.1378], ["Be", 0.5581, 0.4209, 0.3254], ["O", 0.4275, 0.5704, 0.5294], ["Be", 0.9698, 0.1594, 0.4268], ["O", 0.8274, 0.8184, 0.6905], ["O", 0.2336, 0.8091, 0.6763], ["Be", 0.8118, 0.4122, 0.7097], ["Be", 0.6628, 0.2455, 0.3576], ["O", 0.63, 0.7235, 0.7728], ["Zr", 0.6306, 0.6193, 0.546], ["Zr", 0.383, 0.7395, 0.4408], ["Zr", 0.9914, 0.8199, 0.545], ["O", 0.9409, 0.0107, 0.4075], ["O", 0.3288, 0.5144, 0.4299], ["O", 0.6604, 0.0046, 0.561], ["O", 0.4981, 0.1097, 0.3401], ["Zr", 0.2522, 0.4266, 0.3445], ["N", 0.3791, 0.7939, 0.5235], ["N", 0.7295, 0.441, 0.7591], ["Zr", 0.0369, 0.4222, 0.4537], ["Zr", 0.8665, 0.1809, 0.7817], ["Be", 0.8918, 0.9819, 0.6727], ["Zr", 0.6088, 0.2382, 0.8204], ["N", 0.482, 0.5102, 0.3458], ["O", 0.7702, 0.7747, 0.343], ["Zr", 0.3875, 0.3555, 0.6489], ["Be", 0.292, 0.7048, 0.6607], ["O", 0.644, 0.0854, 0.7864], ["O", 0.8388, 0.3246, 0.8309], ["O", 0.8039, 0.6729, 0.8169], ["O", 0.2095, 0.1789, 0.7863], ["O", 0.0667, 0.4098, 0.2878], ["Zr", 0.751, 0.4678, 0.4433], ["N", 0.0585, 0.8982, 0.7598], ["O", 0.9471, 0.5182, 0.3947], ["Be", 0.4882, 0.9622, 0.3459], ["Zr", 0.8935, 0.5439, 0.8252], ["Be", 0.0184, 0.7487, 0.2811], ["N", 0.0528, 0.3004, 0.3855], ["O", 0.3158, 0.0754, 0.258], ["O", 0.3488, 0.475, 0.7984], ["Be", 0.2624, 0.7331, 0.3295], ["Zr", 0.5703, 0.7266, 0.3198], ["O", 0.6252, 0.5719, 0.4552], ["O", 0.6873, 0.419, 0.3563], ["N", 0.8395, 0.2723, 0.7013], ["O", 0.1687, 0.9647, 0.3706], ["O", 0.3414, 0.7876, 0.8074], ["Zr", 0.2555, 0.5829, 0.768], ["Zr", 0.1789, 0.8335, 0.8135], ["O", 0.078, 0.885, 0.625], ["Zr", 0.3056, 0.0158, 0.6433], ["O", 0.3349, 0.6423, 0.3231], ["N", 0.3425, 0.8569, 0.3799], ["O", 0.3847, 0.1382, 0.428], ["Be", 0.6899, 0.0961, 0.2882], ["O", 0.9686, 0.077, 0.7252], ["O", 0.92, 0.107, 0.2946], ["Be", 0.3432, 0.1695, 0.7631], ["O", 0.5974, 0.9362, 0.3155], ["N", 0.4031, 0.7204, 0.7094], ["Be", 0.4996, 0.5596, 0.4135], ["O", 0.1351, 0.453, 0.7095], ["Be", 0.9412, 0.2476, 0.3211], ["O", 0.2212, 0.2386, 0.3063], ["N", 0.8737, 0.421, 0.4979], ["O", 0.8644, 0.6185, 0.2755], ["O", 0.5426, 0.4162, 0.5909], ["O", 0.8914, 0.54, 0.6656], ["N", 0.7946, 0.834, 0.5191], ["Zr", 0.0368, 0.04, 0.3261], ["N", 0.1675, 0.8808, 0.4901], ["Be", 0.2071, 0.7579, 0.518], ["O", 0.1126, 0.7018, 0.3125], ["O", 0.5701, 0.7535, 0.4112], ["Zr", 0.7854, 0.81, 0.433], ["Zr", 0.5917, 0.732, 0.6894], ["Zr", 0.2777, 0.1091, 0.5001], ["O", 0.5014, 0.0403, 0.666], ["Zr", 0.7382, 0.199, 0.5066], ["O", 0.6707, 0.9524, 0.6996], ["Be", 0.3361, 0.2238, 0.2753], ["Be", 0.7448, 0.9126, 0.5715], ["Be", 0.5603, 0.2907, 0.5639], ["O", 0.6879, 0.2455, 0.4228], ["O", 0.5847, 0.3109, 0.4972], ["O", 0.6742, 0.4336, 0.8696], ["Be", 0.0975, 0.0663, 0.749], ["O", 0.5335, 0.0502, 0.4837], ["Be", 0.8206, 0.7416, 0.2829], ["N", 0.9208, 0.1935, 0.4875], ["Be", 0.1744, 0.4587, 0.595], ["O", 0.5904, 0.1119, 0.2419], ["O", 0.8732, 0.043, 0.6137], ["Zr", 0.0197, 0.7466, 0.6976], ["O", 0.0824, 0.3224, 0.8179], ["O", 0.3925, 0.1393, 0.5721], ["Zr", 0.5976, 0.5128, 0.7849], ["N", 0.3202, 0.1718, 0.6884], ["O", 0.6222, 0.7574, 0.6027], ["N", 0.7901, 0.2551, 0.3158], ["O", 0.5244, 0.1265, 0.8899], ["Zr", 0.4735, 0.9292, 0.7458], ["O", 0.0782, 0.6743, 0.5605], ["O", 0.1578, 0.4345, 0.5228], ["N", 0.0498, 0.7165, 0.8764], ["Zr", 0.0566, 0.2065, 0.5529], ["Zr", 0.8459, 0.8588, 0.781], ["Be", 0.2997, 0.4419, 0.496], ["O", 0.5192, 0.5151, 0.6999], ["O", 0.9009, 0.7102, 0.439], ["Be", 0.0007, 0.3666, 0.6764], ["Zr", 0.8945, 0.4709, 0.3146], ["Be", 0.3393, 0.0304, 0.378], ["O", 0.25, 0.2774, 0.4981], ["O", 0.2147, 0.3355, 0.6113], ["O", 0.4952, 0.3084, 0.2791], ["O", 0.169, 0.6466, 0.454], ["Be", 0.5144, 0.9445, 0.5292], ["O", 0.8132, 0.6102, 0.5565], ["Zr", 0.1058, 0.7804, 0.4115], ["Be", 0.4875, 0.1559, 0.2748], ["Be", 0.2277, 0.3205, 0.8029], ["O", 0.0051, 0.375, 0.6089], ["Be", 0.5327, 0.1792, 0.4521], ["O", 0.679, 0.7163, 0.2488], ["O", 0.3702, 0.0329, 0.7748], ["O", 0.6992, 0.2675, 0.5867], ["O", 0.47, 0.2986, 0.7944], ["N", 0.0652, 0.6455, 0.7685], ["O", 0.8422, 0.0126, 0.8237], ["Zr", 0.7104, 0.1138, 0.6455], ["O", 0.0803, 0.0401, 0.5388], ["Zr", 0.9083, 0.4941, 0.5818], ["Be", 0.3779, 0.6672, 0.5593], ["O", 0.2809, 0.6126, 0.6106], ["O", 0.989, 0.8724, 0.2755], ["H", 0.6517, 0.6746, 0.2119], ["H", 0.2702, 0.0288, 0.2235], ["H", 0.0779, 0.4112, 0.2471], ["H", 0.5393, 0.0332, 0.217], ["H", 0.546, 0.0609, 0.9077], ["H", 0.0272, 0.7402, 0.915], ["H", 0.0667, 0.335, 0.8569], ["H", 0.651, 0.4325, 0.909]]}, "structure_after_r2scan": {"lattice_angstrom": [[10.97, 0.0, 0.0], [-5.485, 9.5, 0.0], [0.0, 0.0, 23.679]], "sites_fractional": [["W", 0.1717, 0.7227, 0.0694], ["S", 0.8381, 0.3902, 0.0024], ["S", 0.8372, 0.3873, 0.1356], ["W", 0.3383, 0.0566, 0.0685], ["S", 0.0044, 0.7219, 0.0044], ["S", 0.0054, 0.7231, 0.1362], ["W", 0.1713, 0.2228, 0.0684], ["S", 0.8384, 0.888, 0.0018], ["S", 0.8381, 0.8904, 0.135], ["W", 0.3377, 0.5557, 0.0689], ["S", 0.0055, 0.2237, 0.0018], ["S", 0.0042, 0.2218, 0.1347], ["W", 0.5047, 0.8892, 0.0679], ["S", 0.1712, 0.5565, 0.0026], ["S", 0.1709, 0.5551, 0.1355], ["W", 0.5035, 0.3884, 0.0691], ["S", 0.1707, 0.0552, 0.0023], ["S", 0.171, 0.0564, 0.1347], ["W", 0.6717, 0.7234, 0.0687], ["S", 0.3381, 0.3896, 0.0024], ["S", 0.3369, 0.3885, 0.1356], ["W", 0.839, 0.0556, 0.0675], ["S", 0.5044, 0.7217, 0.0022], ["S", 0.5045, 0.7234, 0.1348], ["W", 0.6708, 0.2227, 0.0682], ["S", 0.3369, 0.8889, 0.0022], ["S", 0.3395, 0.8905, 0.135], ["W", 0.8385, 0.5554, 0.0699], ["S", 0.5042, 0.2239, 0.0023], ["S", 0.5047, 0.2223, 0.1349], ["W", 0.0042, 0.8891, 0.0692], ["S", 0.672, 0.5557, 0.0033], ["S", 0.6704, 0.5551, 0.1348], ["W", 0.0043, 0.3891, 0.0687], ["S", 0.6717, 0.0563, 0.0016], ["S", 0.6735, 0.0555, 0.133], ["Be", 0.5597, 0.408, 0.3278], ["O", 0.4295, 0.5634, 0.523], ["Be", 0.9717, 0.1469, 0.4279], ["O", 0.8143, 0.8019, 0.6866], ["O", 0.231, 0.7925, 0.677], ["Be", 0.8039, 0.3926, 0.7095], ["Be", 0.6594, 0.2325, 0.3626], ["O", 0.6239, 0.7065, 0.7706], ["Zr", 0.6299, 0.6059, 0.5439], ["Zr", 0.3806, 0.7088, 0.4487], ["Zr", 0.9962, 0.8096, 0.5449], ["O", 0.9464, 0.0004, 0.4092], ["O", 0.3235, 0.4924, 0.4281], ["O", 0.6559, 0.9973, 0.5583], ["O", 0.4864, 0.0924, 0.3436], ["Zr", 0.2528, 0.4113, 0.343], ["N", 0.3857, 0.7862, 0.527], ["N", 0.7196, 0.4179, 0.759], ["Zr", 0.0379, 0.4066, 0.4543], ["Zr", 0.8606, 0.1641, 0.7817], ["Be", 0.8872, 0.9661, 0.6704], ["Zr", 0.6022, 0.2218, 0.8213], ["N", 0.4855, 0.5002, 0.3454], ["O", 0.7767, 0.7765, 0.3429], ["Zr", 0.3818, 0.3308, 0.6472], ["Be", 0.2893, 0.6871, 0.6614], ["O", 0.6374, 0.0698, 0.7869], ["O", 0.8326, 0.3078, 0.8307], ["O", 0.797, 0.6545, 0.8135], ["O", 0.1965, 0.1555, 0.7925], ["O", 0.0561, 0.3927, 0.2886], ["Zr", 0.7645, 0.4706, 0.4464], ["N", 0.0541, 0.879, 0.7567], ["O", 0.9478, 0.4993, 0.3963], ["Be", 0.4782, 0.943, 0.3508], ["Zr", 0.8864, 0.5263, 0.8237], ["Be", 0.0169, 0.7316, 0.2848], ["N", 0.0533, 0.2848, 0.385], ["O", 0.3215, 0.0719, 0.2509], ["O", 0.3397, 0.4554, 0.8009], ["Be", 0.2628, 0.7098, 0.3302], ["Zr", 0.5682, 0.7151, 0.32], ["O", 0.6335, 0.5678, 0.4535], ["O", 0.6845, 0.4026, 0.361], ["N", 0.8365, 0.2555, 0.7008], ["O", 0.1863, 0.9676, 0.37], ["O", 0.3365, 0.7718, 0.8094], ["Zr", 0.2513, 0.5664, 0.7694], ["Zr", 0.1728, 0.8169, 0.8132], ["O", 0.0734, 0.8702, 0.6257], ["Zr", 0.298, 0.0045, 0.6487], ["O", 0.3336, 0.6208, 0.3151], ["N", 0.3422, 0.8211, 0.3846], ["O", 0.3916, 0.1613, 0.4302], ["Be", 0.6833, 0.0812, 0.2915], ["O", 0.9651, 0.0585, 0.7234], ["O", 0.9172, 0.0939, 0.2943], ["Be", 0.3327, 0.1529, 0.7683], ["O", 0.5909, 0.9239, 0.3181], ["N", 0.3982, 0.7052, 0.7115], ["Be", 0.5047, 0.5504, 0.4127], ["O", 0.1309, 0.4395, 0.7101], ["Be", 0.9378, 0.2329, 0.3233], ["O", 0.2197, 0.224, 0.3049], ["N", 0.8767, 0.4066, 0.4992], ["O", 0.8614, 0.6059, 0.2797], ["O", 0.5567, 0.4234, 0.595], ["O", 0.884, 0.5222, 0.6658], ["N", 0.7904, 0.8214, 0.5203], ["Zr", 0.0308, 0.0273, 0.3275], ["N", 0.1784, 0.8754, 0.4924], ["Be", 0.2097, 0.7409, 0.5204], ["O", 0.1152, 0.6896, 0.3146], ["O", 0.5687, 0.7366, 0.4108], ["Zr", 0.7886, 0.7984, 0.4332], ["Zr", 0.5817, 0.7115, 0.6878], ["Zr", 0.2876, 0.1002, 0.5057], ["O", 0.4958, 0.0303, 0.6671], ["Zr", 0.7346, 0.1906, 0.5079], ["O", 0.6598, 0.9349, 0.6992], ["Be", 0.3358, 0.212, 0.2741], ["Be", 0.7366, 0.9026, 0.5688], ["Be", 0.5736, 0.2997, 0.5672], ["O", 0.675, 0.2203, 0.4279], ["O", 0.5956, 0.327, 0.5004], ["O", 0.6696, 0.4186, 0.87], ["Be", 0.1001, 0.0539, 0.7461], ["O", 0.5017, 0.0672, 0.5029], ["Be", 0.8231, 0.7333, 0.2848], ["N", 0.9194, 0.1824, 0.4875], ["Be", 0.1795, 0.45, 0.5939], ["O", 0.5861, 0.0992, 0.2441], ["O", 0.8624, 0.0269, 0.6131], ["Zr", 0.0192, 0.7273, 0.6969], ["O", 0.0726, 0.3028, 0.8191], ["O", 0.3855, 0.1577, 0.5847], ["Zr", 0.5893, 0.4947, 0.7838], ["N", 0.299, 0.1525, 0.6949], ["O", 0.5899, 0.7383, 0.5978], ["N", 0.7837, 0.2376, 0.3204], ["O", 0.5284, 0.1121, 0.894], ["Zr", 0.4676, 0.9124, 0.7462], ["O", 0.0801, 0.6655, 0.5637], ["O", 0.1599, 0.4204, 0.5232], ["N", 0.0355, 0.7035, 0.8757], ["Zr", 0.0573, 0.1939, 0.5524], ["Zr", 0.8402, 0.8426, 0.7773], ["Be", 0.2988, 0.4258, 0.4954], ["O", 0.5058, 0.4939, 0.6997], ["O", 0.9125, 0.7064, 0.4372], ["Be", 0.9991, 0.3531, 0.6757], ["Zr", 0.8912, 0.454, 0.3172], ["Be", 0.3485, 0.0668, 0.3787], ["O", 0.2478, 0.2623, 0.4997], ["O", 0.2136, 0.3218, 0.6118], ["O", 0.4953, 0.2952, 0.2811], ["O", 0.1669, 0.6344, 0.4603], ["Be", 0.5026, 0.9447, 0.533], ["O", 0.8158, 0.5962, 0.5487], ["Zr", 0.1308, 0.7838, 0.4126], ["Be", 0.4843, 0.1421, 0.2772], ["Be", 0.2177, 0.3001, 0.806], ["O", 0.0082, 0.3673, 0.6086], ["Be", 0.5325, 0.1912, 0.4587], ["O", 0.683, 0.708, 0.2492], ["O", 0.3616, 0.0155, 0.7769], ["O", 0.6994, 0.263, 0.5885], ["O", 0.4618, 0.2818, 0.7976], ["N", 0.0623, 0.6278, 0.7693], ["O", 0.8341, 0.9923, 0.8216], ["Zr", 0.7043, 0.0977, 0.646], ["O", 0.0841, 0.0282, 0.5404], ["Zr", 0.9089, 0.483, 0.5825], ["Be", 0.4128, 0.6728, 0.5665], ["O", 0.2909, 0.6013, 0.6109], ["O", 0.997, 0.8613, 0.2773], ["H", 0.6528, 0.643, 0.2179], ["H", 0.2382, 0.9811, 0.2552], ["H", 0.0635, 0.3852, 0.2482], ["H", 0.5297, 0.0172, 0.2212], ["H", 0.5305, 0.0254, 0.896], ["H", 0.9896, 0.7372, 0.9042], ["H", 0.0559, 0.32, 0.8574], ["H", 0.6441, 0.4158, 0.9091]]}, "definitions": "The barrier for holes is the channel's valence edge less the insulator's, and that for electrons is the insulator's conduction edge less the channel's. By our own rule, the glass's valence edge passes over one filled level for every 20 anions, which in oxides usually puts it 0.2 to 0.7 eV under the highest, and with nitrogen can put it further. Its conduction edge passes over up to as many empty levels that are spread over fewer than ten atoms.", "run_times": ["r²SCAN and HSE06 on the channel in our DFT code, 2 runs (3 to 12 atoms): 22 to 28 s each on 16 vCPUs (AMD EPYC, Intel Xeon).", "melt, quench and vibrations of the glass with PET-MAD, 6 runs (118 atoms): 1,727 to 2,788 s each on 4 vCPUs (AMD EPYC).", "r²SCAN relaxation of the glass in our DFT code, 6 runs (118 atoms): 115 to 285 s each on 16 vCPUs (AMD EPYC, Intel Xeon).", "levels of the glass in our DFT code, once with HSE06 and twice with dielectric-dependent PBE0, 6 runs (118 atoms): 166 to 316 s each on 16 vCPUs (AMD EPYC, Intel Xeon).", "melt and quench of the film with PET-MAD, 16 runs (144 atoms): 1,504 to 3,617 s each on 4 vCPUs (AMD EPYC, Intel Xeon).", "relaxation of the sheet on the film with PET-MAD and D3, 16 runs (180 atoms): 311 to 709 s each on 4 vCPUs (AMD EPYC, Intel Xeon).", "r²SCAN+rVV10 relaxation of the stack in our DFT code, 16 runs (180 atoms): 58 to 144 s each on 16 vCPUs (AMD EPYC, Intel Xeon)."]}